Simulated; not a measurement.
{"formula": "Ti4VGa5", "space_group": "P4/mmm", "property": "plasma frequency and Fermi velocity", "method": {"name": "r²SCAN", "program": "The DFT code and BoltzTraP2 26.3.1", "known_error": "In our tests on 28 metals, its plasma frequencies missed the measured ones by 13% in the median and were mostly too high, most of all in the magnets Fe and FeSn, at 1.7 and 2.6 times the measured."}, "notes": ["BoltzTraP2 interpolated the bands from 483 irreducible k-points. The sums over the Fermi surface are at 300 K, without spin–orbit coupling. The plasma frequency is Drude's, unscreened. All electrons are taken to have one mean free path λ, which isn't calculated. Correlations that make electrons heavier are left out.", "These are the figures of the magnetic order that is given, and can change much with that order."], "caution": "The crystal's structure or ground state is in some doubt; see the notes after the results.", "structure": {"cell": {"a": 2.774, "c": 19.774}, "sites": [["Ti", "2g", 0, 0, 0.1982], ["Ti", "2g", 0, 0, 0.399], ["V", "1a", 0, 0, 0], ["Ga", "1d", 0.5, 0.5, 0.5], ["Ga", "2h", 0.5, 0.5, 0.097], ["Ga", "2h", 0.5, 0.5, 0.2987]], "relaxed_in": "r²SCAN", "starting_structure": "a calculated one from the Alexandria database"}, "values": {"plasma_frequency_eV": 3.23, "rms_fermi_velocity_1e5_m_per_s": 3.38, "resistivity_times_mean_free_path_1e-16_ohm_m2": 17.3, "lowest_plasma_frequency_eV": 2.52, "highest_plasma_frequency_eV": 3.53, "resistivity_times_mean_free_path_along_best_axis_1e-16_ohm_m2": 14.6, "resistivity_times_mean_free_path_along_worst_axis_1e-16_ohm_m2": 27.8}, "ground_state": {"method": "r²SCAN", "program": "dft", "energy_above_hull_meV_per_atom": 12, "magnetic_order": "antiferromagnetic"}, "notes_on_the_results": {"notes": ["The plasma frequency is 3.53 eV in the ab plane and 2.52 along c, with a root mean square of 3.23. On their own k-mesh, these sums have 0.53 states per eV and atom at the Fermi level.", "The resistivity times λ is 14.6 × 10⁻¹⁶ Ω m² in the ab plane and 27.8 along c, with a harmonic mean of 17.3.", "The remaining notes are on the crystal's structure and ground state.", "Only some starts reach its moments, and DFT often gives such a metal moments that the real one lacks, so this one's may not be real."]}, "run_times": {"this_property": ["r²SCAN single point with band energies, 7 runs (20 atoms, 324 k-points, spin-polarised): from 24 s (bands at 40 k-points) to 1.9 min (bands at 483 k-points) on 16 vCPUs, summing to 9.4 min.", "BoltzTraP2, band interpolation and Boltzmann transport, 4 runs (20 atoms): from 4 s (24 bands, 40 irreducible k-points) to 7 s (26 bands, 483 irreducible k-points) on 4 vCPUs (Intel Xeon), summing to 24 s.", "Together these used 2.5 vCPU-hours."]}}